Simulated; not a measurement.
{"formula": "BaSrCu4V4O16", "space_group": "I-42d", "property": "relaxed structure and formation energy", "method": {"name": "r²SCAN+U (U = 3 eV on Cu and 1 eV on V)", "program": "dft", "known_error": "On oxides, oxysalts and halides of mono- and divalent Cu in our tests, each left out of the fit of its elements' energies, it missed measured formation enthalpies by 0.02 eV per atom on average. Its competing phases and elements may have used any of our builds. Put on one zero, their energies agreed within 0.13 meV per atom in nine of ten, but about one magnetic run in fifty ended in another state."}, "notes": ["A learned potential took the relaxation's first steps, and DFT finished it. No distortion of lower symmetry was looked for, except any that an order of spins or orbitals brings, so the crystal may be unstable against one.", "The hull is built from a list of measured and predicted phases of these elements, in the same method. Most of those were relaxed by a learned potential and then loosely by DFT, which in a few left the potential's cell as it was.", "The energies of the metals with a U, and of O₂, F₂ and Cl₂, each have a shift that is fitted to measured formation enthalpies.", "A label such as V1 counts that element's sites, in the structure's order.", "The formation energy is relative to bcc Ba, fcc Sr (ferromagnetic in r²SCAN, unlike the real metal; the moments lower that metal by about 8 meV per Sr atom), Cu's fitted energy, V's fitted energy and O₂'s fitted energy.", "In our tests on ten oxides and oxychlorides of divalent Cu, the gap in r²SCAN with a U missed measured ones by 0.4 eV on average, and was from 1.0 too narrow to 0.4 too wide.", "r²SCAN+U can choose the wrong magnetic order, or give one to a crystal that really has none."], "caution": "Some of these results are doubtful; see the notes after them.", "structure": {"cell": {"a": 12.754, "c": 8.065}, "sites": [["Ba", "4a", 0, 0, 0], ["Sr", "4b", 0, 0, 0.5], ["Cu", "16e", 0.1605, 0.1744, 0.7559], ["V", "8d", 0.0559, 0.25, 0.125], ["V", "8d", 0.5932, 0.25, 0.125], ["O", "16e", 0.0159, 0.6571, 0.542], ["O", "16e", 0.0203, 0.6611, 0.0198], ["O", "16e", 0.1318, 0.1797, 0.9899], ["O", "16e", 0.1719, 0.6819, 0.7683]], "relaxed_in": "r²SCAN+U (U = 3 eV on Cu and 1 eV on V)", "before_relaxation": {"source": "a calculated one from the Materials Project", "space_group": "I-42d", "cell": {"a": 12.903, "c": 8.167}, "sites": [["Ba", "4a", 0, 0, 0], ["Sr", "4b", 0, 0, 0.5], ["Cu", "16e", 0.1587, 0.1743, 0.7553], ["V", "8d", 0.0555, 0.25, 0.125], ["V", "8d", 0.5953, 0.25, 0.125], ["O", "16e", 0.0178, 0.6578, 0.5382], ["O", "16e", 0.0213, 0.6589, 0.0213], ["O", "16e", 0.1342, 0.1811, 0.9886], ["O", "16e", 0.1719, 0.6767, 0.7689]]}}, "values": {"formation_energy_eV_per_atom": -2.129, "energy_above_hull_meV_per_atom": 7, "band_gap_eV": 2.11, "gap_is_direct": false, "least_direct_gap_eV": 2.13, "density_g_per_cm3": 4.75, "volume_Å3_per_atom": 12.61, "magnetic_order": "antiferromagnetic", "kind_of_order_is_decided_in_this_method": true, "net_moment_μB_per_formula_unit": 0.0, "dimensions_of_bonding": 3, "is_polar": false, "nearest_neighbours_Å": {"V–O": 1.68, "Cu–O": 1.92, "Sr–O": 2.62, "Ba–O": 2.78}, "neighbours": {"Ba": "12 O (4 at 2.78, 4 at 2.84 and 4 at 3.10 Å) [BaO₁₂ cuboctahedron]", "Sr": "12 O (4 at 2.62, 4 at 3.00 and 4 at 3.20 Å) [distorted SrO₁₂ cuboctahedron]", "Cu": "6 O (4 at 1.92 to 1.99, 1 at 2.29 and 1 at 2.65 Å) [CuO₆ octahedron, uneven bonds, angles 81 to 102°]", "V1 and V2": "4 O at 1.68 to 1.76 Å [VO₄ tetrahedron, angles 104 to 115°]", "O1": "1 V at 1.68 Å, 1 Cu at 2.29 Å (V–O–Cu 125°), 1 Sr at 2.62 Å and 1 Ba at 3.10 Å", "O2": "1 V at 1.72 Å, 1 Cu at 1.97 Å (V–O–Cu 127°), 1 Ba at 2.78 Å and 1 Sr at 3.00 Å", "O3": "1 V at 1.71 Å, 2 Cu at 1.92 and 2.65 Å and 1 Ba at 2.84 Å", "O4": "1 V at 1.76 Å, 2 Cu at 1.94 and 1.99 Å and 1 Sr at 3.20 Å"}, "shortest_distances_of_other_pairs_Å": {"Cu–Cu": 2.86, "Cu–V": 3.29, "Ba–V": 3.42, "Sr–V": 3.55, "Ba–Cu": 3.61, "Sr–Cu": 3.66, "V–V": 3.77}, "lowest_mixture_of_other_formulas": [{"formula": "BaCu2V2O8", "space_group": "I-42d", "share_of_atoms": 0.5, "formation_energy_eV_per_atom": -2.143, "structure_is_from": "the Materials Project"}, {"formula": "Cu3V2O8", "space_group": "P2_1/c", "share_of_atoms": 0.25, "formation_energy_eV_per_atom": -1.643, "structure_is_from": "the Materials Project"}, {"formula": "Sr2V2O7", "space_group": "P-1", "share_of_atoms": 0.211, "formation_energy_eV_per_atom": -2.94, "structure_is_from": "the Materials Project"}, {"formula": "CuO", "space_group": "C2/c", "share_of_atoms": 0.038, "formation_energy_eV_per_atom": -0.813, "structure_is_from": "the Materials Project"}], "energy_above_that_mixture_meV_per_atom": 7}, "notes_on_the_results": {"notes": ["Through its 12 O, Ba shares faces with 2 Sr and 4 Cu, edges with 4 V, and corners with 4 Cu and 4 V. Through its 12 O, Sr shares faces with 2 Ba and 4 Cu, edges with 4 V, and corners with 4 Cu and 4 V. Through its 6 O, Cu shares faces with 1 Ba and 1 Sr, edges with 2 Cu, and corners with 1 Ba, 1 Sr and 6 V. Through its 4 O, V1 shares edges with 2 Ba, and corners with 2 Sr and 6 Cu. Through its 4 O, V2 shares edges with 2 Sr, and corners with 2 Ba and 6 Cu.", "No other structure of this formula was found to lie lower.", "Occupations of the d shells' natural orbitals, out of 1 for each spin, with U = 3 eV on Cu and 1 eV on V: Cu, majority 1.00, 0.99 × 3, 0.98 and minority 1.00, 0.99 × 2, 0.98, 0.31; V1, majority 0.35 × 3, 0.30, 0.29 and minority 0.35 × 2, 0.33, 0.30, 0.28; V2, 0.37, 0.35, 0.33, 0.30, 0.28 in both spins.", "The electrons with a U may settle in several states, and this is the lowest that a search found in this cell.", "The band gap is indirect, from a point near k = (0.4, 0, 0.37) to a point near k = (0.92, 0, 0.06). The least direct gap lies at the zone-boundary point k = (0.5, 0, 0.5). Here k is in the reciprocal axes of the conventional cell."]}, "run_times": {"relaxation_and_ground_state": ["The learned potential PET-OMat, first guess at the structure, which DFT may not use (52 atoms): 11 s on 4 vCPUs (AMD EPYC).", "r²SCAN+U single point, 24 runs (spin-polarised): from 28 s (52 atoms, 3×3×3 k-mesh, light settings) to 2.9 min (104 atoms, 12 k-points, light settings) on 16 vCPUs, summing to 27 min.", "r²SCAN+U single point, 9 runs (52 atoms, light settings): from 56 s (3×3×3 k-mesh) to 3.7 min (3×3×3 k-mesh, spin-polarised) on 4 vCPUs, summing to 18 min.", "r²SCAN+U single point, 6 runs (spin-polarised): from 5 s (52 atoms, 3×3×3 k-mesh, light settings) to 8 s (52 atoms, 81 k-points) on one H100 GPU, summing to 34 s.", "r²SCAN+U search for the lowest filling of the orbitals, 2 runs (52 atoms, 2×2×2 k-mesh, spin-polarised, light settings): 21 to 46 s each on 16 vCPUs (AMD EPYC).", "r²SCAN+U relaxation (52 atoms, 3×3×3 k-mesh, spin-polarised, 7 steps): 58 s on 16 vCPUs (AMD EPYC).", "r²SCAN+U single point with band energies, 2 runs (52 atoms, 81 k-points, spin-polarised): 7 s (bands at 10 k-points) and 10 s (bands at 51 k-points) on one H100 GPU.", "r²SCAN+U single point with band energies (52 atoms, 81 k-points, bands at 64 k-points, spin-polarised): 4.2 min on 16 vCPUs (AMD EPYC).", "Together these used 10 vCPU-hours and 52 s of an H100."]}}